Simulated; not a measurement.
{"formula": "Mn2ZrTe4", "space_group": "C2/m", "property": "plasma frequency and Fermi velocity", "method": {"name": "r²SCAN+rVV10", "program": "The DFT code and BoltzTraP2 26.3.1", "known_error": "In our tests on 28 metals, its plasma frequencies missed the measured ones by 13% in the median and were mostly too high, most of all in the magnets Fe and FeSn, at 1.7 and 2.6 times the measured."}, "notes": ["BoltzTraP2 interpolated the bands from 2378 irreducible k-points. The sums over the Fermi surface are at 300 K, without spin–orbit coupling. The plasma frequency is Drude's, unscreened. All electrons are taken to have one mean free path λ, which isn't calculated. Correlations that make electrons heavier are left out.", "These are the figures of the magnetic order that is given, and can change much with that order.", "The remaining notes are on the crystal's structure and ground state.", "r²SCAN+rVV10 can give a metal moments that are too large, or that the real one lacks, and can choose the wrong order."], "caution": "Some of these results are doubtful; see the notes after them.", "structure": {"cell": {"a": 14.676, "b": 4.04, "c": 7.184, "beta": 117.53}, "sites": [["Mn", "4i", 0.2588, 0, 0.3019], ["Zr", "2a", 0, 0, 0], ["Te", "4i", 0.1142, 0, 0.4503], ["Te", "4i", 0.3641, 0, 0.0306]], "relaxed_in": "r²SCAN+rVV10", "starting_structure": "a calculated one from the Alexandria database"}, "values": {"plasma_frequency_eV": 0.33, "rms_fermi_velocity_1e5_m_per_s": 2.04, "resistivity_times_mean_free_path_1e-16_ohm_m2": null, "lowest_plasma_frequency_eV": 0.15, "highest_plasma_frequency_eV": 0.48, "resistivity_times_mean_free_path_along_best_axis_1e-16_ohm_m2": 527, "resistivity_times_mean_free_path_along_worst_axis_1e-16_ohm_m2": null}, "ground_state": {"method": "r²SCAN+rVV10", "program": "dft", "energy_above_hull_meV_per_atom": 48, "magnetic_order": "antiferromagnetic"}, "notes_on_the_results": {"notes": ["The plasma frequency is 0.48 eV along b, 0.27 at 2° from a and 0.15 at 2° from the normal to the ab plane, with a root mean square of 0.33. On their own k-mesh, these sums have 0.027 states per eV and atom at the Fermi level.", "The resistivity times λ is 527 × 10⁻¹⁶ Ω m² along b, 1400 at 3° from a and 3400 at 3° from the normal to the ab plane, with a harmonic mean of 1000. A product of over 999 isn't given as a value, since it is only rough, and the k-mesh's noise can make it far too low.", "A plasma frequency under 0.2 eV may be mostly the k-mesh's noise.", "In this method it has few carriers, whose number rests on a slight overlap of the bands, so these figures are only rough.", "The remaining notes are on the crystal's structure and ground state.", "The ground state's bands, in r²SCAN+rVV10, touch or overlap only slightly, and that functional can close a real gap."]}, "run_times": {"this_property": ["r²SCAN+rVV10 single point with band energies, 9 runs (7 atoms, 480 k-points, spin-polarised): from 40 s (bands at 112 k-points) to 99 s (bands at 793 k-points) on 16 vCPUs, summing to 8.9 min.", "BoltzTraP2, band interpolation and Boltzmann transport, 4 runs (7 atoms, 8 bands): from 3 s (112 irreducible k-points) to 34 s (2,378 irreducible k-points) on 4 vCPUs (AMD EPYC), summing to 45 s.", "Together these used 2.4 vCPU-hours."]}}